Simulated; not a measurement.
{"formula": "Ta7Nb5", "space_group": "Immm", "property": "orbital make-up of the electronic states", "method": {"name": "r²SCAN, with Löwdin's projections of the states", "program": "our DFT code", "known_error": "In our tests on 61 crystals, our DFT code and VASP agreed within 0.05 eV on a centre and 1 point on a share nine times in ten, but another choice of orbitals often changes a share by 10 to 60% of itself, and typically moves a centre by 0.1 eV, or by 0.3 for an early metal's d and 0.7 for a metal's p."}, "notes": ["Our DFT code projects the states on free atoms' orbitals, made orthogonal by Löwdin's method, and our own script averages over energy, so counts and shares are approximate.", "A shell's centre is the mean energy of the middle 80% of its filled states, over all its element's atoms, and its marks are the means around their 10% and 90% points. Its count includes its share of the bonds, so a formally empty shell has one too.", "Energies are from the Fermi level, and states are counted down to −17 eV. A shell may have gaps between its marks, so its centre is a mean and needn't be a level. Weight in a distant band can pull a mark far out, and the centre too.", "Densities of states are of both spins, and are converged to about 5%, except beside narrow peaks and in dips. Those at the Fermi level are averaged over about 0.1 eV, so beside a steep edge they take in its tail.", "The rest of the states lies in shells that aren't named, such as most elements' outer s, or in no orbital, as between the atoms. Most metals' empty p shells aren't projected on, so their neighbours' counts and shares take in part of that weight.", "These states are calculated without spin–orbit coupling, which would split Ta 5d."], "caution": "The crystal's structure or ground state is in some doubt; see the notes after the results.", "structure": {"cell": {"a": 4.672, "b": 6.614, "c": 14.018}, "sites": [["Ta", "2a", 0, 0, 0], ["Ta", "4h", 0, 0.2484, 0.5], ["Ta", "8l", 0, 0.2509, 0.1675], ["Nb", "2d", 0.5, 0, 0.5], ["Nb", "4i", 0, 0, 0.3331], ["Nb", "4j", 0.5, 0, 0.1645]], "relaxed_in": "r²SCAN", "starting_structure": "a guess, made by putting other elements into another crystal's structure, and relaxing or resizing it with learned potentials"}, "values": {"filled_shells": {"Ta 5d": {"electrons_per_atom": 4.0, "centre_eV": -1.65, "lower_mark_eV": -3.5, "upper_mark_eV": -0.3}, "Nb 4d": {"electrons_per_atom": 4.3, "centre_eV": -1.69, "lower_mark_eV": -3.6, "upper_mark_eV": -0.3}}, "states_at_the_fermi_level_per_eV_per_atom": 1.3, "mean_states_per_eV_per_atom_in_ranges_from_the_fermi_level": {"−1.5 to 0 eV": 1.53, "−0.3 to 0 eV": 1.67, "0 to 0.3 eV": 1.11, "0 to 1.5 eV": 0.62}, "shares_at_the_fermi_level_percent": {"Ta 5d": 49, "Nb 4d": 36, "the rest": 15}, "states_at_the_fermi_level_per_eV_per_atom_of_its_element": {"Ta 5d": 1.09, "Nb 4d": 1.14}}, "ground_state": {"method": "r²SCAN", "program": "our DFT code", "energy_above_hull_meV_per_atom": 10, "magnetic_order": "none"}, "notes_on_the_results": {"notes": ["Within 1.5 eV of the Fermi level the density of states, per eV and atom and averaged over about 0.1 eV, is highest (2.03) at the lower end of that range. Within 1.5 eV of the Fermi level it is lowest (0.32) at +1.20 eV.", "The remaining notes are on the crystal's structure and ground state.", "Another structure of this formula, one from Alexandria in space group Cmmm, lies 5 meV per atom below the crystal."]}, "run_times": {"this_property": ["Our DFT code, r²SCAN single point with density of states (12 atoms, 8×8×8 k-mesh, 15×15×15 k-mesh for the density of states): 2.5 min on 16 vCPUs (Intel Xeon)."]}}